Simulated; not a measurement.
{"formula": "Mo3Al", "space_group": "Pm-3n", "property": "relaxed structure and ground state", "method": {"name": "r²SCAN0", "program": "dft", "in_general": "The crystal is relaxed with density functional theory in a plane-wave PAW code, using r²SCAN0, a hybrid of r²SCAN with a quarter of exact exchange, with spin. DFT starts from a learned potential's guess (PET-MAD or PET-OMat) where that lies near the starting structure, and from the starting structure too where the guess goes far. A few collinear magnetic orders are tried wherever a moment survives, and the relaxation keeps the starting symmetry unless such an order lowers it. All this is at 0 K, for perfectly ordered crystals, without zero-point energy, spin–orbit coupling, a Hubbard U or long-range dispersion forces. Here r²SCAN relaxes each crystal first and searches its magnetic orders. r²SCAN0 then relaxes it again on a coarser k-mesh, and its energy is corrected to the usual mesh by the change that r²SCAN shows between the two. In HSE06, where we tested it, that leaves an error of about 2 meV per atom in an insulator, and up to 20 in a metal. Where both functionals give a crystal no moments and a gap of over 0.15 eV, and r²SCAN shows that the coarser mesh displaces its structure, that is corrected in the same way."}, "notes": ["r²SCAN0 began from r²SCAN's result, and ran on a coarser k-mesh. Its energy is corrected to the usual mesh by the change that r²SCAN shows between the two, which in a metal leaves it uncertain by 5 to 20 meV per atom."], "values": {"volume_Å3_per_atom": 14.8, "density_g_per_cm3": 8.83, "formation_energy_eV_per_atom": -0.27, "band_gap_eV": 0.0, "magnetic_order": "none"}, "structure": {"cell": {"a": 4.911}, "sites": [["Mo", "6c", 0.25, 0, 0.5], ["Al", "2a", 0, 0, 0]], "relaxed_in": "r²SCAN0", "starting_structure": "a calculated one from the Materials Project", "before_relaxation": {"space_group": "Pm-3n", "cell": {"a": 4.951}, "sites": [["Mo", "6c", 0.25, 0, 0.5], ["Al", "2a", 0, 0, 0]]}}, "notes_on_the_results": {"notes": ["Relaxed Mo₃Al: space group Pm-3n, 8 atoms in the primitive cell, 14.80 Å³ per atom, 8.83 g/cm³", "Neighbours: Mo has 10 Mo (2 at 2.46 and 8 at 3.01 Å) and 4 Al at 2.75 Å. Al has 12 Mo at 2.75 Å [icosahedron].", "Formation energy: −0.270 eV per atom, from bcc Mo (space group Im-3m) and fcc Al (space group Fm-3m).", "Magnetism: no moments. No lower state with moments came from a search in r²SCAN, or from a start with high spins in r²SCAN0.", "r²SCAN had relaxed the crystal to 15.12 Å³ per atom.", "Band gap (r²SCAN0): none, so it is a metal."]}, "run_times": {"this_calculation": ["r²SCAN single point, 7 runs (8 atoms): from 4 s (256 k-points, light settings) to 10 s (686 k-points) on 4 vCPUs, summing to 44 s.", "r²SCAN relaxation (8 atoms, 500 k-points, 5 steps): 7 s on 4 vCPUs (AMD EPYC).", "r²SCAN0 single point, 3 runs (8 atoms, 5×5×5 k-mesh): from 19 s to 76 s (spin-polarised) on 16 vCPUs, summing to 2.9 min.", "r²SCAN0 relaxation (8 atoms, 5×5×5 k-mesh, 5 steps): 63 s on 16 vCPUs (AMD EPYC).", "Together these used 66 vCPU-minutes."]}}